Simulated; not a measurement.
{"formula": "RbInBr2", "space_group": "P4/mmm", "property": "spin–orbit splittings at the band edges", "method": {"name": "r²SCAN with spin–orbit coupling", "program": "dft", "known_error": "In our tests on 11 semiconductors with no atom heavier than tellurium, r²SCAN's split-off energies were typically 5% under the measured ones (in Carrier and Wei, arXiv:cond-mat/0403409), while its gaps are usually too narrow, and its spin splittings have had only one test against measurement (Sakano et al., arXiv:1205.3005)."}, "notes": ["The bands, and so the gap, were made self-consistent with spin–orbit coupling, with no atom moved.", "The crystal has an inversion, which with time reversal keeps every level twofold, so no band's spins are split.", "The remaining notes are on the crystal's structure and ground state.", "The gap of a halide in r²SCAN+rVV10 is typically 25 to 35% too narrow, by our tests."], "structure": {"cell": {"a": 4.733, "c": 6.676}, "sites": [["Rb", "1a", 0, 0, 0], ["In", "1d", 0.5, 0.5, 0.5], ["Br", "1b", 0, 0, 0.5], ["Br", "1c", 0.5, 0.5, 0]], "relaxed_in": "r²SCAN+rVV10", "starting_structure": "a calculated one from the Open Quantum Materials Database"}, "values": {"r²SCAN_gap_without_the_coupling_eV": 1.94, "r²SCAN_gap_with_the_coupling_eV": 1.9, "valence_top_at": "R", "conduction_bottom_at": "R", "valence_spin_splitting_meV": 0, "valence_spin_splitting_coefficient_α_eV_Å": 0, "conduction_spin_splitting_meV": 0, "conduction_spin_splitting_coefficient_α_eV_Å": 0}, "ground_state": {"method": "r²SCAN+rVV10", "program": "dft", "energy_above_hull_meV_per_atom": 51, "magnetic_order": "none"}, "notes_on_the_results": {"notes": ["Without the coupling, neither edge is a threefold level that lies clear of the other bands, so no split-off energy is given."]}, "run_times": {"this_property": ["r²SCAN single point, 2 runs (4 atoms): 3 s (64 k-points) and 5 s (256 k-points) on 4 vCPUs (Intel Xeon).", "r²SCAN single point with band energies, 2 runs (4 atoms, 64 k-points): 5 s (bands at 20 k-points) and 12 s (bands at 61 k-points) on 4 vCPUs (Intel Xeon).", "r²SCAN+SOC single point with band energies (4 atoms, 64 k-points, with a search for the band edges over many further k-points): 3 s on 16 vCPUs (AMD EPYC).", "Together these used 2.5 vCPU-minutes."]}}